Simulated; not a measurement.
{"formula": "RhCuIn2", "space_group": "P4/mmm", "property": "Bader charges", "method": {"name": "r²SCAN, with Bader's analysis of the density", "program": "our DFT code", "known_error": "In our tests on over 100 crystals, our DFT code's and VASP's mean charges of an element differed by 0.01 e in the median, and by about 0.3 e at most, in perchlorates, where our DFT code's match a calculation with all the electrons."}, "notes": ["A Bader charge is not an oxidation state: in a salt it's usually smaller, and in an alloy it also counts how the atoms share the space.", "Our own script averages the atoms' charges, and gives any maximum of the density on a bond between two like atoms of a non-metal or metalloid to those atoms.", "Electrons between the atoms, as in an electride, count as an atom's unless the density has a maximum there."], "structure": {"cell": {"a": 4.508, "c": 3.246}, "sites": [["Rh", "1a", 0, 0, 0], ["Cu", "1c", 0.5, 0.5, 0], ["In", "2e", 0, 0.5, 0.5]], "relaxed_in": "r²SCAN", "starting_structure": "a calculated one from the Alexandria database"}, "values": {"mean_charges_e": {"Rh": -0.76, "Cu": -0.2, "In": 0.48}, "mean_basin_volumes_Å3": {"Rh": 18.6, "Cu": 14.3, "In": 16.6}}, "ground_state": {"method": "r²SCAN", "program": "our DFT code", "energy_above_hull_meV_per_atom": 110, "magnetic_order": "none"}, "notes_on_the_results": {"notes": ["The remaining notes are on the crystal's structure and ground state.", "The crystal's relaxation began in space group Pmm2 with 4 atoms in the primitive cell, and ended within 0.03 Å of the higher symmetry of space group P4/mmm."]}, "run_times": {"this_property": ["Our DFT code, r²SCAN single point with Bader charges (4 atoms, 3,146 k-points): 31 s on 4 vCPUs (AMD EPYC)."]}}